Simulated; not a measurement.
{"formula": "RuN2", "space_group": "Pnnm", "property": "band gap", "method": {"name": "HSE06, without phonons or spin–orbit coupling", "program": "dft", "known_error": "In our tests HSE06 closed several narrow gaps, of up to 0.3 eV, and an optical one of 0.75 eV. A zero can also be false where the real crystal has a lower symmetry."}, "notes": ["The calculation keeps the crystal's symmetry, so it could miss a gap that needs orbitals or charges to order, or atoms to pair."], "values": {"band_gap_eV": 0.0}, "structure": {"cell": {"a": 4.065, "b": 4.889, "c": 2.71}, "sites": [["Ru", "2a", 0, 0, 0], ["N", "4g", 0.1218, 0.409, 0]], "relaxed_in": "r²SCAN", "starting_structure": "a calculated one from the Open Quantum Materials Database"}, "ground_state": {"method": "r²SCAN", "program": "dft", "energy_above_hull_meV_per_atom": 270, "band_gap_eV": 0.0, "magnetic_order": "none"}, "run_times": {"this_property": ["HSE06 single point with band energies (6 atoms, 350 k-points, bands at 9 k-points): 48 s on 16 vCPUs (AMD EPYC).", "HSE06 single point (6 atoms, 350 k-points): 14 s on 16 vCPUs (AMD EPYC).", "Together these used 17 vCPU-minutes."]}}